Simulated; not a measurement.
{"formula": "C8H16LiNO", "space_group": "P-1", "property": "spin–orbit splittings at the band edges", "method": {"name": "r²SCAN with spin–orbit coupling", "program": "dft", "known_error": "In our tests on 11 semiconductors with no atom heavier than tellurium, r²SCAN's split-off energies were typically 5% under the measured ones (in Carrier and Wei, arXiv:cond-mat/0403409), while its gaps are usually too narrow, and its spin splittings have had only one test against measurement (Sakano et al., arXiv:1205.3005)."}, "notes": ["The bands, and so the gap, were made self-consistent with spin–orbit coupling, with no atom moved.", "The crystal has an inversion, which with time reversal keeps every level twofold, so no band's spins are split.", "Coordinates of k are in the reciprocal axes of the conventional cell.", "The remaining notes are on the crystal's structure and ground state.", "In a crystal of molecules, the gap in r²SCAN+rVV10 was typically 35 to 45% narrower than by G₀W₀ in our tests."], "structure": {"cell": {"a": 7.174, "b": 7.961, "c": 8.539, "alpha": 107.5, "beta": 100.18, "gamma": 92.12}, "sites": [["Li", "2i", 0.0567, 0.3575, 0.4818], ["C", "2i", 0.1046, 0.3349, 0.8261], ["C", "2i", 0.1729, 0.1142, 0.1866], ["C", "2i", 0.2447, 0.6095, 0.5463], ["C", "2i", 0.2586, 0.1298, 0.6285], ["C", "2i", 0.3002, 0.0912, 0.4538], ["C", "2i", 0.3188, 0.6189, 0.7174], ["C", "2i", 0.3355, 0.7609, 0.8577], ["C", "2i", 0.3739, 0.4444, 0.7396], ["O", "2i", 0.144, 0.1394, 0.3529], ["N", "2i", 0.2077, 0.3111, 0.6893], ["H", "2i", 0.0261, 0.7544, 0.2159], ["H", "2i", 0.0677, 0.4711, 0.8645], ["H", "2i", 0.0512, 0.1618, 0.1224], ["H", "2i", 0.1375, 0.0403, 0.625], ["H", "2i", 0.1909, 0.3096, 0.9355], ["H", "2i", 0.1794, 0.9736, 0.1222], ["H", "2i", 0.2403, 0.7374, 0.5231], ["H", "2i", 0.306, 0.1875, 0.1881], ["H", "2i", 0.312, 0.5169, 0.4548], ["H", "2i", 0.3057, 0.8918, 0.8516], ["H", "2i", 0.3157, 0.9496, 0.4008], ["H", "2i", 0.3814, 0.1031, 0.7123], ["H", "2i", 0.3824, 0.7479, 0.9811], ["H", "2i", 0.4312, 0.1662, 0.4521], ["H", "2i", 0.4443, 0.4616, 0.8694], ["H", "2i", 0.4755, 0.3937, 0.6592]], "relaxed_in": "r²SCAN+rVV10", "starting_structure": "a measured one from the Crystallography Open Database"}, "values": {"r²SCAN_gap_without_the_coupling_eV": 3.22, "r²SCAN_gap_with_the_coupling_eV": 3.22, "valence_top_at": "zone-boundary point k = (0, 0.5, −0.5)", "conduction_bottom_at": "near k = (−0.29, 0.04, 0.37)", "valence_spin_splitting_meV": 0, "valence_spin_splitting_coefficient_α_eV_Å": 0, "conduction_spin_splitting_meV": 0, "conduction_spin_splitting_coefficient_α_eV_Å": 0}, "ground_state": {"method": "r²SCAN+rVV10", "program": "dft", "energy_above_hull_meV_per_atom": 214, "magnetic_order": "none"}, "notes_on_the_results": {"notes": ["Without the coupling, neither edge is a threefold level that lies clear of the other bands, so no split-off energy is given.", "The remaining notes are on the crystal's structure and ground state.", "Its volume ends 7% smaller than in the measured structure from which it began. The calculation leaves out thermal and zero-point expansion."]}, "run_times": {"this_property": ["r²SCAN single point, 2 runs (54 atoms): 8 s (36 k-points) and 17 s (96 k-points) on 16 vCPUs (AMD EPYC).", "r²SCAN single point with band energies, 2 runs (54 atoms, 36 k-points): 11 s (bands at 44 k-points) and 13 s (bands at 107 k-points) on 16 vCPUs (AMD EPYC).", "r²SCAN+SOC single point with band energies (54 atoms, 36 k-points, with a search for the band edges over many further k-points): 20 s on 16 vCPUs (AMD EPYC).", "Together these used 18 vCPU-minutes."]}}